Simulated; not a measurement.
{"formula": "ZrPd", "space_group": "Cmcm", "property": "relaxed structure and ground state", "method": {"name": "optB88-vdW", "program": "VASP 6.6.1", "in_general": "The crystal is relaxed with density functional theory in VASP, a plane-wave PAW code, using optB88-vdW, a nonlocal van der Waals functional, with spin. DFT starts from a learned potential's guess (PET-MAD or PET-OMat) where that lies near the starting structure, and from the starting structure too where the guess goes far. A few collinear magnetic orders are tried wherever a moment survives, and the relaxation keeps the starting symmetry unless such an order lowers it. All this is at 0 K, for perfectly ordered crystals, without zero-point energy, spin–orbit coupling or a Hubbard U. VASP gives the energies, forces and stresses, and our own optimiser moves the atoms and the cell, with the stress corrected for the finite cutoff."}, "values": {"volume_Å3_per_atom": 19.16, "density_g_per_cm3": 8.56, "formation_energy_eV_per_atom": -0.692, "band_gap_eV": 0.0, "magnetic_order": "none"}, "structure": {"cell": {"a": 3.391, "b": 10.39, "c": 4.35}, "sites": [["Zr", "4c", 0, 0.1413, 0.25], ["Pd", "4c", 0, 0.4102, 0.25]], "relaxed_in": "optB88-vdW", "starting_structure": "a calculated one from the Materials Project", "before_relaxation": {"space_group": "Cmcm", "cell": {"a": 3.377, "b": 10.417, "c": 4.333}, "sites": [["Zr", "4c", 0, 0.1408, 0.25], ["Pd", "4c", 0, 0.4108, 0.25]]}}, "notes_on_the_results": {"notes": ["Relaxed ZrPd: space group Cmcm, 4 atoms in the primitive cell, 19.16 Å³ per atom, 8.56 g/cm³", "Neighbours: Zr has 7 Pd (1 at 2.79, 4 at 2.81 and 2 at 2.94 Å) and 8 Zr (2 at 3.39, 4 at 3.57 and 2 at 3.65 Å). Pd has 7 Zr (1 at 2.79, 4 at 2.81 and 2 at 2.94 Å) and 2 Pd at 2.87 Å.", "Formation energy: −0.692 eV per atom, from hcp Zr (space group P6_3/mmc) and fcc Pd (space group Fm-3m, ferromagnetic in optB88-vdW, unlike the real metal).", "Magnetism: no moments. No lower state came from starting with parallel spins.", "Band gap (optB88-vdW): none, so it is a metal. The density of states at the Fermi level, averaged over about 0.1 eV, is 0.67 per eV per atom."]}, "run_times": {"this_calculation": ["VASP, optB88-vdW single point, 3 runs (4 atoms, light settings): from 31 s (72 k-points, spin-polarised) to 79 s (270 k-points) on 16 vCPUs, summing to 3.0 min.", "The learned potential PET-OMat, finite-difference Hessian to precondition DFT's relaxation, 2 runs (4 atoms): 7 to 8 s each on 4 vCPUs (Intel Xeon).", "VASP, optB88-vdW relaxation, 2 runs (4 atoms): 8.1 min (240 k-points, 6 steps) and 12 min (1,536 k-points, 4 steps) on 16 vCPUs (AMD EPYC).", "VASP, optB88-vdW single point with band energies (4 atoms, 576 k-points, bands at 256 k-points): 1.9 min on 16 vCPUs (Intel Xeon).", "Together these used 6.6 vCPU-hours."]}}